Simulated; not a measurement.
{"formula": "C7H14ClN10O6Sm", "space_group": "P-1", "property": "relaxed structure and formation energy", "method": {"name": "r²SCAN+rVV10", "program": "our DFT code", "known_error": "On molecular and organic crystals with hydrogen in our tests, none with a Hubbard U, it put 14 formation energies 0.1 eV per atom below their measured enthalpies, and made volumes 5% too small, on average. Its competing phases and elements may have used any of our builds. Put on one zero, their energies agreed within 0.13 meV per atom in nine of ten, but about one magnetic run in fifty ended in another state."}, "notes": ["The hull is built from a list of measured and predicted phases of these elements, in the same method. Most of those were relaxed by a learned potential and then loosely by DFT, which in a few left the potential's cell as it was.", "The formation energy leaves out zero-point energy, which matters with so much hydrogen, and in our tests those of compounds rich in N–H bonds lay 0.06 to 0.19 eV per atom below their measured enthalpies.", "An organic compound can lie far above the hull and still keep, since its bonds change only over high barriers.", "The groups are judged by their atoms' distances, and leave out bonds to metals.", "A label such as C1 counts that element's sites, in the structure's order.", "Our list of phases has no other structure of this formula, so none was compared.", "Sm is calculated as trivalent, with its 4f electrons held in the core, so their moment and levels are left out. Its PAW file is pslibrary's, regenerated with an added f projector that was set by agreement with VASP.", "Holding 4f in the core leaves false steps in formation energy from one lanthanide to the next. In our tests against measurement, and relative to La₂O₃, the sesquioxides in plain r²SCAN are bound too weakly by 0.4 eV for each Pr, 0.25 for Nd and 0.1 for Sm, and too strongly by up to 0.1 for Tb to Er and 0.2 for Tm. Gd's and Lu's, with 4f in the valence, are 0.15 and 0.2 too weak on that scale. The steps are smaller in alloys. The energy above the hull mostly cancels these steps. A frozen 4f shell overstates the lanthanides' contraction. In our r²SCAN tests against measured cells, insulators' volumes were typically 2% too large with Pr or Nd and 1 to 2% too small with Dy to Tm, against 0.5% too large with Y, La or Lu. Sm's empty 4f level may really lie below the conduction band, and narrow the gap.", "The gap in r²SCAN+rVV10 is usually too narrow, unless a real 4f level lies inside it."], "values": {"formation_energy_eV_per_atom": -0.584, "energy_above_hull_meV_per_atom": 209, "band_gap_eV": 4.24, "gap_is_direct": false, "least_direct_gap_eV": 4.25, "density_g_per_cm3": 2.34, "volume_Å3_per_atom": 9.48, "magnetic_order_without_4f_moments": "none", "covalent_groups_of_non_metals_per_formula_unit": {"C3H4N5O2": 2, "CH4O": 1, "H2O": 1}, "dimensions_of_bonding": 2, "is_polar": false, "nearest_neighbours_Å": {"O–H": 0.98, "N–H": 1.02, "C–H": 1.09, "C–O": 1.25, "N–N": 1.28, "C–N": 1.33, "H–Cl": 2.16, "Sm–O": 2.3}, "neighbours": {"Sm": "6 O at 2.30 to 2.48 Å, 1 N at 2.72 Å and 1 Cl at 2.80 Å [SmO₆NCl triangular dodecahedron; 1 more N at 3.52 Å]", "C1 and C2": "2 O at 1.25 Å (126° apart) and 1 C at 1.52 to 1.53 Å", "C3 and C4": "2 H at 1.09 to 1.10 Å (109° apart), 1 N at 1.44 Å and 1 C at 1.52 to 1.53 Å (N–C–C 113 to 115°)", "C5": "3 H at 1.09 Å and 1 O at 1.43 Å", "C6 and C7": "3 N at 1.33 to 1.35 Å", "O1, O2, O3 and O4": "1 C at 1.25 Å and 1 Sm at 2.30 to 2.42 Å", "O5": "1 H at 1.00 Å, 1 C at 1.43 Å and 1 Sm at 2.48 Å", "O6": "2 H at 0.98 Å (104° apart) and 1 Sm at 2.44 Å", "N1, N2 and N3": "2 N at 1.28 to 1.35 Å (106 to 112° apart)", "N4 and N6": "2 C at 1.35 to 1.44 Å and 1 N at 1.35 Å", "N5": "2 N at 1.28 and 1.35 Å (112° apart) and 1 Sm at 2.72 Å", "N7 and N8": "1 C at 1.33 to 1.34 Å and 1 N at 1.35 Å (C–N–N 105 to 106°)", "N9 and N10": "2 H at 1.02 to 1.03 Å (115 to 117° apart) and 1 C at 1.34 Å", "H1, H3, H5, H6, H7, H8 and H10": "1 C at 1.09 to 1.10 Å", "H2": "1 O at 1.00 Å, facing 1 N at 1.68 Å (O–H···N 162°)", "H4": "1 O at 0.98 Å, facing 1 O at 1.85 Å (O–H···O 168°)", "H9": "1 O at 0.98 Å, facing 1 Cl at 2.16 Å (O–H···Cl 165°)", "H11 and H13": "1 N at 1.02 Å, facing 1 Cl at 2.27 to 2.45 Å (N–H···Cl 156 to 171°)", "H12": "1 N at 1.03 Å, facing 1 N at 1.87 Å (N–H···N 170°)", "H14": "1 N at 1.02 Å, facing 1 N at 2.06 Å (N–H···N 165°)", "Cl": "1 H at 2.16 Å (bonded to another atom) and 1 Sm at 2.80 Å"}, "lowest_mixture_of_other_formulas": [{"formula": "NH4CH2O2N", "space_group": "Ibam", "share_of_atoms": 0.282, "formation_energy_eV_per_atom": -0.731, "structure_is_from": "the Materials Project"}, {"formula": "C3H6N6", "space_group": "P2_1/c", "share_of_atoms": 0.192, "formation_energy_eV_per_atom": -0.23}, {"formula": "Sm(CO3)(OH)", "space_group": "P2_12_12_1", "share_of_atoms": 0.179, "formation_energy_eV_per_atom": -2.39, "structure_is_from": "the Materials Project"}, {"formula": "NH4Cl", "space_group": "P-43m", "share_of_atoms": 0.154, "formation_energy_eV_per_atom": -0.706, "structure_is_from": "the Materials Project"}, {"formula": "N2", "space_group": "P4_2/mnm", "share_of_atoms": 0.103, "formation_energy_eV_per_atom": -0.047, "structure_is_from": "the Materials Project"}, {"formula": "C", "share_of_atoms": 0.09}], "energy_above_that_mixture_meV_per_atom": 209}, "structure": {"cell": {"a": 8.777, "b": 9.827, "c": 9.984, "alpha": 65.16, "beta": 85.29, "gamma": 71.36}, "sites": [["Sm", "2i", 0.1095, 0.1759, 0.0605], ["C", "2i", 0.0866, 0.548, 0.7975], ["C", "2i", 0.1238, 0.0405, 0.7784], ["C", "2i", 0.1744, 0.6359, 0.6682], ["C", "2i", 0.2413, 0.102, 0.6672], ["C", "2i", 0.3009, 0.5893, 0.0327], ["C", "2i", 0.3293, 0.4419, 0.5627], ["C", "2i", 0.3705, 0.912, 0.5499], ["O", "2i", -0.009, 0.6284, 0.8571], ["O", "2i", 0.0725, 0.9379, 0.7722], ["O", "2i", 0.0869, 0.0994, 0.871], ["O", "2i", 0.1212, 0.4022, 0.837], ["O", "2i", 0.1626, 0.691, 0.0686], ["O", "2i", 0.2694, 0.8989, 0.1341], ["N", "2i", 0.1183, 0.6369, 0.4332], ["N", "2i", 0.1852, 0.1342, 0.4193], ["N", "2i", 0.1825, 0.5523, 0.362], ["N", "2i", 0.21, 0.5701, 0.5605], ["N", "2i", 0.2357, 0.054, 0.3419], ["N", "2i", 0.2687, 0.0473, 0.5516], ["N", "2i", 0.3126, 0.4303, 0.4367], ["N", "2i", 0.3511, 0.915, 0.4173], ["N", "2i", 0.4467, 0.3493, 0.6699], ["N", "2i", 0.4692, 0.794, 0.6635], ["H", "2i", 0.1031, 0.7595, 0.6126], ["H", "2i", 0.1503, 0.6346, 0.1772], ["H", "2i", 0.1918, 0.2301, 0.6152], ["H", "2i", 0.217, 0.8375, 0.1092], ["H", "2i", 0.2883, 0.6289, 0.7122], ["H", "2i", 0.2772, 0.4833, 0.0417], ["H", "2i", 0.3561, 0.0694, 0.7261], ["H", "2i", 0.3282, 0.6556, 0.9201], ["H", "2i", 0.3678, 0.8917, 0.0803], ["H", "2i", 0.4041, 0.556, 0.1072], ["H", "2i", 0.4166, 0.3292, 0.7754], ["H", "2i", 0.4435, 0.2881, 0.3629], ["H", "2i", 0.4976, 0.8161, 0.7475], ["H", "2i", 0.473, 0.7451, 0.3435], ["Cl", "2i", 0.4301, 0.1756, 0.0434]], "relaxed_in": "r²SCAN+rVV10", "before_relaxation": {"source": "a measured one from the Crystallography Open Database", "space_group": "P-1", "cell": {"a": 8.878, "b": 10.083, "c": 10.093, "alpha": 65.05, "beta": 84.49, "gamma": 70.63}, "sites": [["Sm", "2i", 0.1049, 0.1818, 0.0585], ["C", "2i", 0.0904, 0.5468, 0.7988], ["C", "2i", 0.1217, 0.0457, 0.7816], ["C", "2i", 0.1825, 0.6264, 0.6721], ["C", "2i", 0.2332, 0.1035, 0.6659], ["C", "2i", 0.3073, 0.5892, 0.0351], ["C", "2i", 0.3347, 0.4348, 0.567], ["C", "2i", 0.3612, 0.9175, 0.5477], ["O", "2i", 0.0003, 0.6297, 0.8571], ["O", "2i", 0.0712, 0.9429, 0.7837], ["O", "2i", 0.0862, 0.1091, 0.8688], ["O", "2i", 0.1169, 0.4059, 0.8387], ["O", "2i", 0.1644, 0.6866, 0.0688], ["O", "2i", 0.2656, 0.9089, 0.1294], ["N", "2i", 0.1299, 0.6296, 0.4385], ["N", "2i", 0.1731, 0.1318, 0.4231], ["N", "2i", 0.1943, 0.5476, 0.3665], ["N", "2i", 0.2185, 0.5605, 0.566], ["N", "2i", 0.2248, 0.0548, 0.3449], ["N", "2i", 0.2578, 0.0463, 0.5534], ["N", "2i", 0.3216, 0.4239, 0.4429], ["N", "2i", 0.3419, 0.919, 0.4184], ["N", "2i", 0.448, 0.3403, 0.6749], ["N", "2i", 0.4631, 0.8038, 0.6578], ["H", "2i", 0.1203, 0.7349, 0.6233], ["H", "2i", 0.15, 0.644, 0.1595], ["H", "2i", 0.1913, 0.2155, 0.6194], ["H", "2i", 0.228, 0.854, 0.109], ["H", "2i", 0.2819, 0.6201, 0.7107], ["H", "2i", 0.2876, 0.5002, 0.0373], ["H", "2i", 0.336, 0.0752, 0.7133], ["H", "2i", 0.3382, 0.6457, 0.9394], ["H", "2i", 0.347, 0.891, 0.097], ["H", "2i", 0.3915, 0.5565, 0.1061], ["H", "2i", 0.422, 0.328, 0.762], ["H", "2i", 0.464, 0.263, 0.363], ["H", "2i", 0.486, 0.812, 0.733], ["H", "2i", 0.49, 0.732, 0.346], ["Cl", "2i", 0.4222, 0.1767, 0.0469]]}}, "measured": ["Measured at 291 K: a = 8.878 Å, b = 10.083 Å, c = 10.093 Å, α = 65.05°, β = 84.49° and γ = 70.63° (Li et al., Crystal Growth & Design, 2010; COD 4502252). The relaxed volume is 4.2% smaller. In the measured cell, the relaxed fractional coordinates put every atom but H within 0.15 Å of its measured place, and every H within 0.26 Å. A measured place of H is often rough, above all where it was found with X-rays, which hardly see H and put it too near the atom that it is bonded to."], "notes_on_the_results": {"notes": ["DFT reaches this structure both by itself and after a learned potential has taken the relaxation's first steps. No distortion of lower symmetry was looked for, except any that an order of spins or orbitals brings, so the crystal may be unstable against one.", "The strongest bonds, judged by their lengths, form layers, and the shortest contact between those is N–H at 1.87 Å. Between atoms other than H it is N–N at 2.89 Å.", "The formation energy is relative to rhombohedral Sm, graphite, O₂ molecules, N₂ molecules, H₂ molecules and Cl₂ molecules.", "No moments survive from a start with parallel spins.", "The band gap is indirect, from the zone-boundary point k = (0, 0, 0.5) to Γ. The least direct gap lies at the zone-boundary point k = (0, 0, 0.5). Here k is in the reciprocal axes of the conventional cell."]}, "run_times": {"relaxation_and_ground_state": ["The learned potential PET-OMat, first guess at the structure, which DFT may not use (78 atoms): 35 s on 4 vCPUs (AMD EPYC).", "Our DFT code, r²SCAN+rVV10 single point, 2 runs (78 atoms, spin-polarised): 19 s (12 k-points) and 21 s (18 k-points) on 16 vCPUs (AMD EPYC).", "Our DFT code, r²SCAN+rVV10 relaxation, 5 runs (78 atoms): from 18 s (18 k-points, 2 steps) to 56 s (12 k-points, 17 steps) on 16 vCPUs (AMD EPYC), summing to 2.9 min.", "Our DFT code, r²SCAN+rVV10 single point with band energies, 2 runs (78 atoms, 18 k-points): 26 s (bands at 37 k-points) and 45 s (bands at 69 k-points) on 16 vCPUs (AMD EPYC).", "Together these used 79 vCPU-minutes."]}}